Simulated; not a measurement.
{"formula": "CaZn4Ge2", "space_group": "P2/m", "property": "Bader charges", "method": {"name": "r²SCAN, with Bader's analysis of the density", "program": "our DFT code", "known_error": "In our tests on over 100 crystals, our DFT code's and VASP's mean charges of an element differed by 0.01 e in the median, and by about 0.3 e at most, in perchlorates, where our DFT code's match a calculation with all the electrons."}, "notes": ["Sites are numbered by element in the order of the structure's list, and are given only where an element's atoms differ by 0.05 e or more.", "A Bader charge is not an oxidation state: in a salt it's usually smaller, and in an alloy it also counts how the atoms share the space.", "Our own script averages the atoms' charges, and gives any maximum of the density on a bond between two like atoms of a non-metal or metalloid to those atoms.", "Electrons between the atoms, as in an electride, count as an atom's unless the density has a maximum there."], "values": {"mean_charges_e": {"Ca": 1.4, "Zn": 0.07, "Ge": -0.85}, "charges_of_unlike_sites_e": {"Zn1": 0.03, "Zn2": 0.12}, "mean_basin_volumes_Å3": {"Ca": 14.2, "Zn": 15.4, "Ge": 24.1}}, "structure": {"cell": {"a": 4.093, "b": 4.073, "c": 7.706, "beta": 105.23}, "sites": [["Ca", "1a", 0, 0, 0], ["Zn", "2m", 0.3067, 0, 0.6136], ["Zn", "2n", 0.1857, 0.5, 0.3737], ["Ge", "2n", 0.4138, 0.5, 0.827]], "relaxed_in": "r²SCAN", "starting_structure": "a calculated one from the Alexandria database"}, "ground_state": {"method": "r²SCAN", "program": "our DFT code", "energy_above_hull_meV_per_atom": 58, "magnetic_order": "none"}, "notes_on_the_results": {"notes": ["The remaining notes are on the crystal's structure and ground state.", "The crystal's structure is within 0.1 Å of space group Cmmm."]}, "run_times": {"this_property": ["Our DFT code, r²SCAN single point with Bader charges (7 atoms, 720 k-points): 13 s on 16 vCPUs (AMD EPYC)."]}}